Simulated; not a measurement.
{"formula": "Hg4Te3Se", "space_group": "Pmn2_1", "property": "Seebeck coefficient against doping and temperature", "of": {"carriers": "electrons"}, "method": {"name": "Boltzmann equation at a constant relaxation time, on r²SCAN's bands with spin–orbit coupling and without rVV10", "program": "The DFT code and BoltzTraP2 26.3.1", "known_error": "In our tests on six undoped semimetals at 300 K, it had the wrong sign in four, and missed the measured coefficients by 9 to 177 μV/K. In later tests with the DFT code on ScAs and WSi₂, whose bands overlap by over 1 eV, it had the right signs, and missed their small coefficients by up to 7 μV/K. In our tests on 18 doped crystals with gaps under 1 eV in r²SCAN, it missed 76 measured coefficients by 24 μV/K in the median, and nine in ten by under 100. Our checks add no k-points between the lines that a note describes, so a value can occasionally be off by several times what they show, above all where many bands cross near an edge, as in a supercell."}, "notes": ["The undoped values hang on the gap, and the coefficient above all on the assumption that electrons and holes have the same relaxation time.", "Each mass is that of one parabolic band with as many electrons and the same conductivity or Seebeck coefficient. Those are of the electrons alone, and count the undoped crystal's own among them.", "The values without an axis are for grains of all orientations side by side.", "While one sign of carrier conducts, the coefficient depends on how the relaxation time changes with energy, and not on its length. The second set of values has scattering in proportion to the density of states, which in doped crystals missed measurements by more, nearly always falling short, and sometimes had the wrong sign.", "Doping only moves the Fermi level in the static crystal's bands, which is crude at 10²¹ per cm³. Phonon drag and polarons are left out, and whether the crystal can be so doped or so heated isn't calculated."], "caution": "Some of these results are doubtful; see the notes after them.", "values": {"net_doping_per_cm3": [1e+18, 1e+19, 1e+20, 1e+21], "seebeck_coefficient_microvolt_per_K": {"300 K": [-94, -72, -21, null], "600 K": [-76, -95, -44, null], "900 K": [-68, -85, -69, null]}, "seebeck_coefficient_with_scattering_by_density_of_states_microvolt_per_K": {"300 K": [null, null, 0, null], "600 K": [null, -69, -1, null], "900 K": [-85, -72, -5, null]}, "seebeck_coefficient_by_axis_microvolt_per_K": {"a": {"300 K": [null, null, -21, null], "600 K": [-67, -89, -43, null], "900 K": [-61, -79, -70, null]}, "b": {"300 K": [-90, -70, -21, null], "600 K": [-72, -92, -44, null], "900 K": [-64, -82, -70, null]}, "c": {"300 K": [-111, -79, -22, null], "600 K": [-89, -105, -45, null], "900 K": [-79, -95, -67, null]}}, "conductivity_over_relaxation_time_1e18_per_ohm_m_s": {"300 K": [0.67, 2.1, 13, null], "600 K": [1.8, 2.6, 12, null], "900 K": [3.2, 3.7, 12, null]}, "conductivity_over_relaxation_time_by_axis_1e18_per_ohm_m_s": {"a": {"300 K": [null, 2.2, 12, null], "600 K": [1.9, 2.6, 12, null], "900 K": [3.3, 3.7, 12, null]}, "b": {"300 K": [0.7, 2.1, 12, null], "600 K": [1.8, 2.5, 12, null], "900 K": [3.2, 3.6, 12, null]}, "c": {"300 K": [0.57, 2.0, 14, null], "600 K": [1.7, 2.5, 14, null], "900 K": [3.2, 3.8, 13, null]}}, "undoped_seebeck_coefficient_microvolt_per_K": {"300 K": -78, "600 K": -71, "900 K": -65}, "undoped_seebeck_coefficient_with_scattering_by_density_of_states_microvolt_per_K": {"300 K": null, "600 K": null, "900 K": -86}, "undoped_seebeck_coefficient_by_axis_microvolt_per_K": {"a": {"300 K": null, "600 K": -62, "900 K": -58}, "b": {"300 K": -75, "600 K": -67, "900 K": -62}, "c": {"300 K": -96, "600 K": -85, "900 K": -77}}, "undoped_conductivity_over_relaxation_time_1e18_per_ohm_m_s": {"300 K": 0.6, "600 K": 1.8, "900 K": 3.2}, "undoped_conductivity_over_relaxation_time_by_axis_1e18_per_ohm_m_s": {"a": {"300 K": null, "600 K": 1.9, "900 K": 3.2}, "b": {"300 K": 0.63, "600 K": 1.8, "900 K": 3.2}, "c": {"300 K": 0.5, "600 K": 1.7, "900 K": 3.2}}, "undoped_carriers_of_each_sign_per_cm3": {"300 K": 2.2e+18, "600 K": 7.4e+18, "900 K": 1.5e+19}, "fermi_level_above_the_conduction_band_bottom_eV": {"300 K": [0.03, 0.12, 0.47, null], "600 K": [0.08, 0.12, 0.46, null], "900 K": [0.12, 0.15, 0.45, null]}, "conductivity_mass_in_electron_masses": {"300 K": [0.13, 0.13, 0.22, null], "600 K": [0.14, 0.15, 0.23, null], "900 K": [0.16, 0.17, 0.23, null]}, "seebeck_mass_in_electron_masses": {"300 K": [0.12, 0.12, 0.15, null], "600 K": [0.12, 0.12, 0.16, null], "900 K": [0.13, 0.13, 0.17, null]}, "highest_power_factor_over_relaxation_time_1e10_W_per_m_K2_s": {"300 K": 1.2, "600 K": 2.9, "900 K": 6.1}, "doping_at_that_power_factor_per_cm3": {"300 K": 6e+18, "600 K": 2e+19, "900 K": 1e+20}, "seebeck_coefficient_at_that_power_factor_microvolt_per_K": {"300 K": -90, "600 K": -81, "900 K": -66}, "with_a_coefficient_of_at_least_100_microvolt_per_K": {"highest_power_factor_over_relaxation_time_1e10_W_per_m_K2_s": {"300 K": null}, "doping_at_that_power_factor_per_cm3": {"300 K": null}, "seebeck_coefficient_at_that_power_factor_microvolt_per_K": {"300 K": null}}, "gap_of_these_bands_eV": 0.01}, "structure": {"cell": {"a": 9.084, "b": 7.853, "c": 7.461}, "sites": [["Hg", "2a", 0, 0.1489, 0], ["Hg", "2a", 0, 0.8268, 0.4817], ["Hg", "4b", 0.2422, 0.6688, 0.006], ["Te", "2a", 0, 0.1616, 0.6225], ["Te", "4b", 0.2481, 0.3293, 0.1262], ["Se", "2a", 0, 0.8292, 0.1235]], "relaxed_in": "r²SCAN+rVV10", "starting_structure": "a calculated one from the Alexandria database"}, "ground_state": {"method": "r²SCAN+rVV10", "program": "dft", "energy_above_hull_meV_per_atom": 16, "magnetic_order": "none"}, "notes_on_the_results": {"notes": ["The undoped crystal's own electrons and holes change the coefficient by 10 μV/K or more up to 10¹⁸ per cm³ at 300 K, up to 10¹⁹ at 600 K and up to 10¹⁹ at 900 K, and the second set's often at heavier doping and lower temperature too. Those values hang on the gap, and on giving electrons and holes the same relaxation time. r²SCAN usually makes a gap too narrow. HSE06 gives these bands no gap.", "The bands have next to no gap or overlap, against a gap or overlap of under 0.05 eV without spin–orbit coupling. A narrow gap or an overlap can change much with the method, and these results with it.", "Within 0.3 eV of their bottom, the conduction bands have minima at Γ (one valley).", "The sums count the calculated bands' states within 1.2 eV of the band edges, with BoltzTraP2's limit on the Fermi function's argument (fd._FD_XMAX) set to 60. For the second set, our script finds the mean squared velocity at each energy in bins of 0.005 meV, on up to eight randomly shifted k-meshes.", "BoltzTraP2 interpolated the bands from 425 k-points that symmetry leaves distinct, and misses further points near the edges by about 1 meV. The crystal's lattice planes lie up to 9.1 Å apart, so each k-point near a band edge was put on a line of 12 across the zone, at right angles to those planes. As a check, the sums were repeated with lines of half as many, and with a Fourier series that is smoother from one line to the next, and on a coarser mesh of the interpolated bands, each time with other random shifts. That changes the given tables of Seebeck coefficients and conductivities by 5% or less, with a coefficient's size taken as at least 86 μV/K and at most 500. Any that it changes by over 5%, or doesn't give, is null, as is an axis's coefficient wherever its conductivity is. So is any mass or power factor that rests on one, or itself changes by over 10%, or whose best doping isn't settled.", "If the real crystal has a gap, even HSE06 may leave it too narrow or closed, since the structure was relaxed without one, which can move the bonds that set it.", "A Seebeck coefficient is also null where the Fermi level would lie over 0.5 eV beyond the gap, which wasn't calculated.", "The highest power factor is sought among the dopings of 10¹⁷ to 10²¹ per cm³ that give the coefficient the carriers' own sign, and leave the Fermi level within 0.5 eV of the gap. At 900 K it is still rising at one of those limits. At 300, 600 and 900 K its coefficient is under 100 μV/K in size, so the carriers' own conduction of heat would leave a poor thermoelectric.", "The remaining notes are on the crystal's structure and ground state.", "The ground state's bands, in r²SCAN+rVV10, touch or overlap only slightly, and that functional can close a real gap."]}, "run_times": {"this_property": ["r²SCAN single point (16 atoms, 3×3×3 k-mesh): 21 s on 4 vCPUs (AMD EPYC).", "r²SCAN single point (16 atoms, 160 k-points): 29 s on 16 vCPUs (AMD EPYC).", "r²SCAN single point with band energies, 3 runs (16 atoms, 96 k-points): from 16 s (bands at 7 k-points) to 47 s (bands at 114 k-points) on 16 vCPUs (AMD EPYC), summing to 83 s.", "r²SCAN+SOC single point with band energies, 4 runs (16 atoms, 96 k-points): from 98 s (bands at 20 k-points) to 2.6 min (bands at 58 k-points) on 16 vCPUs (AMD EPYC), summing to 8.1 min.", "r²SCAN+SOC single point with band energies, 3 runs (16 atoms, 96 k-points): from 4.7 min to 5.0 min (both of those: bands at 101 k-points) on 16 vCPUs (Intel Xeon), summing to 15 min.", "BoltzTraP2, band interpolation and Boltzmann transport, 4 runs (16 atoms, 16 bands): from 8 s to 32 s (both of those: 425 irreducible k-points) on 4 vCPUs (AMD EPYC), summing to 69 s.", "BoltzTraP2, band interpolation and search for valleys (16 atoms, 16 bands, 127 irreducible k-points): 4 s on 4 vCPUs (AMD EPYC).", "Together these used 6.6 vCPU-hours."]}}